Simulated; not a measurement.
{"formula": "TlPd3O4", "space_group": "Fm-3m", "property": "Bader charges", "method": {"name": "r²SCAN, with Bader's analysis of the density", "program": "our DFT code", "known_error": "In our tests on over 100 crystals, our DFT code's and VASP's mean charges of an element differed by 0.01 e in the median, and by about 0.3 e at most, in perchlorates, where our DFT code's match a calculation with all the electrons."}, "notes": ["Sites are numbered by element in the order of the structure's list, and are given only where an element's atoms differ by 0.05 e or more.", "A Bader charge is not an oxidation state: in a salt it's usually smaller, and in an alloy it also counts how the atoms share the space.", "Our own script averages the atoms' charges, and gives any maximum of the density on a bond between two like atoms of a non-metal or metalloid to those atoms.", "The values leave out spin–orbit coupling.", "The remaining notes are on the crystal's structure and ground state.", "In our tests on compounds of Rh, Ir, Pd, Pt or Au with oxygen or a halogen, the gap in r²SCAN was typically 30 to 50% narrower than HSE06's, which may itself be too wide.", "With spin–orbit coupling a gap in r²SCAN is usually too narrow, so it needn't be nearer the real one than the gap without."], "structure": {"cell": {"a": 9.621}, "sites": [["Tl", "4a", 0, 0, 0], ["Tl", "4b", 0.5, 0.5, 0.5], ["Pd", "24d", 0, 0.25, 0.25], ["O", "32f", 0.1418, 0.1418, 0.1418]], "relaxed_in": "r²SCAN", "starting_structure": "a calculated one from the Materials Project"}, "values": {"mean_charges_e": {"Tl": 1.04, "Pd": 0.9, "O": -0.93}, "charges_of_unlike_sites_e": {"Tl1": 1.59, "Tl2": 0.49}, "mean_basin_volumes_Å3": {"Tl": 21.5, "Pd": 16.3, "O": 10.2}}, "ground_state": {"method": "r²SCAN", "program": "our DFT code", "energy_above_hull_meV_per_atom": 0, "magnetic_order": "none"}, "run_times": {"this_property": ["Our DFT code, r²SCAN single point with Bader charges (16 atoms, 6×6×6 k-mesh): 11 s on 4 vCPUs (AMD EPYC)."]}}